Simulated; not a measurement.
{"formula": "Na4GeO4", "space_group": "P-1", "property": "point defect", "of": {"defect": "C on O's site", "site": ["O", "2i", 0.3518, 0.846, 0.9273]}, "method": {"name": "r²SCAN supercell at one k-point, searched from several starting structures in PBEsol, relaxed in VASP, given its energies by single points in our DFT code, corrected for its size, and set against HSE06's band edges", "program": "VASP 6.6.1 for the supercells' structures, with our DFT code for their energies, our DFT code for the band edges and the permittivity, and pydefect 0.10.1 for the correction", "known_error": "Twenty-four acceptors' levels were 0.26 eV from measured ones on average, and mostly too deep; formation energies were 0.5 eV off for Schottky and Frenkel pairs, nearly all in halides, and a like calculation of neutral oxygen vacancies was 0.8 eV off. All those tests but the oxygen vacancies' had VASP's energies for the supercells, and not our DFT code's. The cells weren't relaxed again in our DFT code, which would usually change the energies only slightly."}, "notes": ["The remaining notes are on the crystal's structure and ground state.", "The gap in r²SCAN is typically 20 to 30% too narrow, by our tests."], "caution": "Some of these results are doubtful; see the notes after them.", "values": {"host_band_gap_eV": 4.66, "stable_charges": null, "transition_levels": [{"charges": "+4/+3", "above_valence_band_eV": null, "below_conduction_band_eV": null}, {"charges": "+3/+2", "above_valence_band_eV": null, "below_conduction_band_eV": null}, {"charges": "+2/+1", "above_valence_band_eV": null, "below_conduction_band_eV": null}, {"charges": "+1/0", "above_valence_band_eV": 2.75, "below_conduction_band_eV": 1.9}, {"charges": "0/-1", "above_valence_band_eV": 3.92, "below_conduction_band_eV": 0.74}], "formation_energy_with_fermi_level_at_valence_band_top_eV": {"+4": null, "+3": -3.22, "+2": null, "+1": null, "0": 3.56, "-1": 7.48, "-2": 12.66}, "formation_energy_with_fermi_level_in_mid_gap_eV": null, "growth_for_these_energies": {"favours_the_defect": "most", "chemical_potentials_from_elements_at_0_K_eV": {"C": 0.0, "O": -4.11}, "in_equilibrium_with": ["elemental Na", "solid NaC₆₄ from the Materials Project", "solid Na₁₁Ge₆ (structure by analogy)"]}, "unpaired_electrons": {"+4": 0, "+3": 1, "+2": null, "+1": null, "0": 2, "-1": 1}}, "structure": {"cell": {"a": 5.664, "b": 5.673, "c": 8.563, "alpha": 81.3, "beta": 71.41, "gamma": 68.08}, "sites": [["Na", "2i", 0.0197, 0.2661, 0.4353], ["Na", "2i", 0.1065, 0.7288, 0.1792], ["Na", "2i", 0.2593, 0.2432, 0.013], ["Na", "2i", 0.4483, 0.2399, 0.6038], ["Ge", "2i", 0.343, 0.721, 0.755], ["O", "2i", 0.1401, 0.5305, 0.8047], ["O", "2i", 0.2042, 0.9741, 0.6239], ["O", "2i", 0.3373, 0.4702, 0.3613], ["O", "2i", 0.3518, 0.846, 0.9273]], "relaxed_in": "r²SCAN", "starting_structure": "a calculated one from the Materials Project"}, "ground_state": {"method": "r²SCAN", "program": "our DFT code", "energy_above_hull_meV_per_atom": 0, "magnetic_order": "none"}, "notes_on_the_results": {"notes": ["Charges from +4 to −2 were calculated, in a supercell of 72 atoms whose images lie 10.6 Å apart. There, at one mean-value k-point, away from Γ, VASP relaxed 24 defect structures with PBEsol, and then, with r²SCAN, the best at each charge that the defect held. A relaxation stops, often at its first step in the second functional, once it is predicted to gain under 4 meV more in the first or 8 meV in the second, and that gain is counted. One that runs out of steps may have up to 50 meV left. The size correction (after Kumagai and Oba) uses a static permittivity of 5.8 to 7.2 by axis. Of three sites it is on the one that is lowest at a charge of −2, by 0.69 and 0.75 eV in PBEsol. Its other charges were started only there, and on another site its levels may differ. Of the four sites that O has, only three were calculated.", "Aligned by the mean electrostatic potential, HSE06's valence-band top lies 0.80 eV below r²SCAN's, and its conduction-band bottom 0.26 eV above r²SCAN's, whose gap is 3.60 eV with the supercell's settings. Unless it is said below, a deep level stays put while those edges move, so its depth changes by that edge's shift.", "The formation energies and levels are from single points in our DFT code with r²SCAN, at the same k-point, on the structures that VASP relaxed: the perfect cell's and the defect's at charges of +4, +3, +2, +1, 0, −1 and −2. The elements' energies are our DFT code's too, as the chemical potentials are. The structures, the spins, the orbitals that decide which states count and the relaxation that follows a capture are VASP's. So are r²SCAN's own gap and band edges above, and the energy by which the perfect crystal traps a carrier, which therefore compares only roughly with the energies here.", "At a charge of −1, with one unpaired electron and 77% of the atoms' spin on one C, it has 1 Ge at 1.87 Å and 3 Na at 2.36 to 2.47 Å, where O had 1 Ge at 1.75 Å and 3 Na at 2.27 to 2.32 Å. At a charge of 0, with two unpaired electrons and 80% of the atoms' spin on one C, it has 1 Ge at 1.93 Å and 3 Na at 2.45 Å, where O had 1 Ge at 1.75 Å and 3 Na at 2.27 to 2.32 Å. At a charge of +1, with one unpaired electron and 84% of the atoms' spin on one C, one O and one Ge, it has 1 O at 1.21 Å, where O had 1 Ge at 1.75 Å and 3 Na at 2.27 to 2.32 Å (of which 3 Na are now 3.68 to 4.63 Å away and 1 Ge is now 2.20 Å away), and lies 2.5 Å off the site. At a charge of +3, with one unpaired electron and 89% of the atoms' spin on one Ge and three O, it has 2 O at 1.28 Å, where O had 1 Ge at 1.75 Å and 3 Na at 2.27 to 2.32 Å (of which 3 Na are now 3.02 to 4.05 Å away and 1 Ge is now 1.97 Å away), and lies 1.6 Å off the site, and 3 O atoms have moved 2.0 Å off their sites. At a charge of +4, it has 2 O at 1.26 to 1.31 Å, where O had 1 Ge at 1.75 Å and 3 Na at 2.27 to 2.32 Å (of which 3 Na are now 2.98 to 4.10 Å away and 1 Ge is now 1.98 Å away), and lies 1.6 Å off the site, and 3 O atoms have moved 1.8 to 2.0 Å off their sites.", "At a charge of +2 it or the atoms near it can rearrange, but the best such structure that was found didn't come out stable: it has 1 O at 1.19 Å, where O had 1 Ge at 1.75 Å and 3 Na at 2.27 to 2.32 Å (of which 3 Na are now 2.55 to 3.64 Å away and 1 Ge is now 2.39 Å away), and lies 1.4 Å off the site, and one Ge atom has moved 1.2 Å off its site.", "At a charge of +4 and +2 at least one starting structure didn't settle, or rearranged the whole cell, and is left out.", "The closed shell at a charge of +2 came out unstable beside a stable open one, from whose structure it wasn't started. So a lower form or spin of it may have been missed, and its energy and levels aren't settled. That charge may be the lowest in mid-gap, so the energy there isn't settled.", "These numbers aren't settled, and are only for information. Counted from the valence-band top, the runs put the level (+3/+1) at 2.01 eV. In mid-gap the formation energy came out at 3.13 eV.", "O₂ is taken as no richer than at 1000 K and 1 bar, and all else is at 0 K. With the Fermi level near enough to the valence-band top its energy is below zero, so it would form until it had pushed the Fermi level back.", "The size correction reaches 4.7 eV, so the energy at a charge of +4 and +3 is less sure. By this method, the last hole at a charge of +4 is bound hardly more deeply, if at all, than one that traps itself in the perfect crystal, which gains 0.87 eV with its self-interaction avoided. So it may belong or pass to the host, and that charge may not be stable. No charge more positive than +4 was calculated, though it may reach one, so a level may be missing, and the formation energy too high. Each charge's spin was chosen in PBEsol, at a k-point that splits degenerate levels, so a higher one may be the true one. At a charge of +1 it has moved so far that it is really an interstitial beside a vacancy. Only the nearest neighbours are listed, so longer bonds may be left out. HSE06 often makes so wide a gap too narrow, by a few tenths of an eV or, in the widest, by over 2 eV, so levels may lie further from one edge or both than is given, and one just inside the true gap may be missed. The edges' error also passes into the formation energies of charged states, and of those with a shallow or localised carrier.", "At one or more charges, the potentials at the distant atoms, on which the correction for the supercell's size is aligned, disagree among themselves. So that correction is unusually uncertain there, and the values that it's likeliest to spoil aren't given.", "With two or more holes, this defect may have a lower structure than the search found, since the atoms around it can then bond or move in more ways than were tried. So the values that this is likeliest to change aren't given, and the others are for the structures that were found."]}, "run_times": {"this_property": ["Our DFT code, r²SCAN single point, 9 runs: from 15 s (18 atoms, 48 k-points) to 1.7 min (72 atoms, 1 k-point, spin-polarised, charged cell) on 4 vCPUs, summing to 8.7 min.", "Our DFT code, HSE06 single point with band energies (18 atoms, 24 k-points, bands at 2 k-points): 78 s on 16 vCPUs (AMD EPYC).", "Our DFT code, r²SCAN single point with band energies (18 atoms, 75 k-points, bands at 4 k-points): 7 s on 16 vCPUs (AMD EPYC).", "Our DFT code, r²SCAN DFPT Γ-point phonons, permittivity and Born charges with their ground state (18 atoms, 48 k-points, further k-points of its own for the field's response): 52 s on 16 vCPUs (AMD EPYC).", "pydefect, finite-size charge corrections, 29 runs: 2 to 4 s each on 4 vCPUs, summing to 73 s.", "Its runs, timed or not, include those on the perfect crystal, and any on an element, but not those behind its hull of competing phases."]}}